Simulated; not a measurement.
{"formula": "SrPd2InSn", "space_group": "P2_1/m", "property": "Mössbauer parameters", "of": {"nucleus": "119Sn"}, "method": {"name": "r²SCAN", "program": "dft", "known_error": "In our tests its isomer shifts missed 27 measured ones by 0.12 mm/s on average, and its splittings were typically a quarter off, and too large for tin(II)."}, "notes": ["The parameters are for atoms at rest. Velocities are for the γ ray of 23.87 keV. The splitting has the sign of eQVzz, for the excited level's tabulated quadrupole moment Q of −132 mb (Stone, IAEA, INDC(NDS)-0833, 2021).", "The isomer shift is against CaSnO₃ or SnO₂, from the density at the nucleus by a straight line that is fitted to the measured shifts of 27 sites. How well it ranks similar crystals hasn't been tested.", "Spin–orbit coupling is left out, which can move the gradients at and beside In and Sn. In our tests it moved some heavy elements' by next to nothing, and Bi's in Bi₂Se₃ by over half.", "Where the asymmetry is near 1, the signs and Vzz's axis say little."], "structure": {"cell": {"a": 4.71, "b": 4.67, "c": 10.632, "beta": 91.43}, "sites": [["Sr", "2e", 0.2407, 0.25, 0.241], ["Pd", "2e", 0.2604, 0.25, 0.6335], ["Pd", "2e", 0.7876, 0.25, 0.0004], ["In", "2e", 0.7527, 0.25, 0.5007], ["Sn", "2e", 0.2777, 0.25, 0.8815]], "relaxed_in": "r²SCAN", "starting_structure": "a calculated one from the Open Quantum Materials Database"}, "values": {"sites": {"Sn": {"isomer_shift_mm_per_s": 1.82, "quadrupole_splitting_mm_per_s": 0.32, "Vzz_1e21_V_per_m2": -3.39, "asymmetry": 0.89, "Vzz_axis": "at 44° to its shortest bond (to Pd)"}}}, "ground_state": {"method": "r²SCAN", "program": "dft", "energy_above_hull_meV_per_atom": 0, "magnetic_order": "none"}, "notes_on_the_results": {"notes": ["By Löwdin's projections, Sn's valence shell holds 1.36 s and 2.79 p electrons, of which the p orbital along the axis of Vzz holds 0.94 electrons, and the two across it 0.93 each on average. These counts move charge from anions to cations, so they compare only between sites with like neighbours, and to about 0.03 electron. In our tests an imbalance of under 0.2 electron followed the gradient poorly. In a few test crystals an s electron was worth about +3.6 mm/s of shift, and a p electron −0.4."]}, "run_times": {"this_property": ["r²SCAN single point with electric field gradients, 2 runs (10 atoms): 29 s (784 k-points) and 45 s (1,690 k-points) on 16 vCPUs (AMD EPYC).", "r²SCAN single point (10 atoms, 384 k-points): 17 s on 16 vCPUs (AMD EPYC).", "Together these used 24 vCPU-minutes."]}}